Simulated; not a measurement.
{"formula": "Li4PbFeO6", "space_group": "C2", "property": "Bader charges", "method": {"name": "r²SCAN+U (U = 2.5 eV on Fe), with Bader's analysis of the density", "program": "our DFT code", "known_error": "In our tests on over 100 crystals, our DFT code's and VASP's mean charges of an element differed by 0.01 e in the median, and by about 0.3 e at most, in perchlorates, where our DFT code's match a calculation with all the electrons."}, "notes": ["Sites are numbered by element in the order of the structure's list, and are given only where an element's atoms differ by 0.05 e or more.", "A Bader charge is not an oxidation state: in a salt it's usually smaller, and in an alloy it also counts how the atoms share the space.", "Our own script averages the atoms' charges, and gives any maximum of the density on a bond between two like atoms of a non-metal or metalloid to those atoms.", "The values leave out spin–orbit coupling.", "The remaining notes are on the crystal's structure and ground state.", "In our tests on oxides, the gap in r²SCAN with a U missed measured ones by 0.5 eV on average, and was about as often too wide as too narrow.", "r²SCAN+U can choose the wrong magnetic order, or give one to a crystal that really has none."], "values": {"mean_charges_e": {"Li": 0.9, "Pb": 2.08, "Fe": 1.94, "O": -1.27}, "charges_of_unlike_sites_e": {"O1": -1.22, "O2": -1.26, "O3": -1.33}, "mean_basin_volumes_Å3": {"Li": 3.1, "Pb": 13.3, "Fe": 6.9, "O": 14.1}}, "structure": {"cell": {"a": 5.163, "b": 9.346, "c": 5.09, "beta": 107.3}, "sites": [["Li", "2a", 0, 0, 0], ["Li", "2a", 0, 0.3071, 0], ["Li", "2a", 0, 0.6244, 0], ["Li", "2b", 0, 0.1505, 0.5], ["Pb", "2b", 0, 0.8136, 0.5], ["Fe", "2b", 0, 0.4878, 0.5], ["O", "4c", 0.2256, 0.4878, 0.2786], ["O", "4c", 0.2336, 0.3407, 0.743], ["O", "4c", 0.2338, 0.6439, 0.7443]], "relaxed_in": "r²SCAN+U (U = 2.5 eV on Fe)", "starting_structure": "a calculated one from the Open Quantum Materials Database"}, "ground_state": {"method": "r²SCAN+U", "program": "our DFT code", "energy_above_hull_meV_per_atom": 36, "magnetic_order": "antiferromagnetic"}, "run_times": {"this_property": ["Our DFT code, r²SCAN+U single point with Bader charges (24 atoms, 168 k-points, spin-polarised): 80 s on 16 vCPUs (Intel Xeon)."]}}